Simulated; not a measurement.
{"material": "amorphous SiO₂/largely crystalline HfO₂ with an oxide layer of 75% Gd and 25% V", "family": "dipole layers between amorphous silica and largely crystalline hafnia", "design": {"dopant": "V", "codopant": "Gd", "share": 75}, "added_cations_1e14_per_cm2": {"Gd": 5.44, "V": 1.81}, "method": "Learned potentials made this structure. NEP89 quenched the two films, and PET-MAD relaxed them, and then, with every mass set to 25 u, melted the middle of the stack at 5000 K, held it at 3200 K for 4.5 ps, cooled it to 1400 K in 9 ps and then to 100 K, and relaxed it. r²SCAN in VASP at 420 eV (PAW, Γ point, dipole correction) then relaxed it for up to 12 steps, towards 0.12 eV/Å. Atoms tagged 0 stayed where the potentials put them, and those tagged 2 moved as one body. A threshold shift is the vacuum step of a blank, which is the same stack with a layer of HfO₂, less this stack's. The learned potential is poor for open 4f shells, so it melted Y in place of Gd, and only the DFT relaxation tells the two apart. There Gd is trivalent, with its 4f electrons held in the core, so their levels are left out of the gap. Our DFT code has no PAW file of Eu, Gd or Yb with 4f in the core, so VASP calculated these cells. The undoped ones are our DFT code's.", "check_against_measurements": "This method missed its check: for six elements, differences between mean shifts were 0.32 V off, where 0.25 was allowed and predicting no change gives 0.44. That supports a large change's direction, and not its size. The other quantities are unchecked. Measured with Gd alone, in other stacks: about −0.35 V from a cap of unknown dose, though +0.11 V without the gate's silicon overlayer (Caraveo-Frescas et al., Applied Physics Letters, 2012). No measured shift was compared for V.", "limits": "There is no silicon channel, gate metal or fixed charge, and the layer was put at the interface by hand. The potentials have no explicit long-range electrostatics. PET-MAD's energies favour large dipoles more than r²SCAN's do, so it probably exaggerates differences between layers. The slab's free faces can set its gap. The melt's height is fixed by an assumed volume for each oxide, which the added thickness mostly repeats.", "note": "This is one small glass. Its step scatters from glass to glass by 0.6 to 1.2 V, depending on the layer, so only the mean of many is a prediction. A state's shares are of its weight inside VASP's PAW spheres, and another division would give other shares.", "zero_of_the_shifts": "The blank only adds HfO₂ to HfO₂, which should shift nothing, yet its vacuum step lies 0.26 ± 0.05 V from that of the stack with no layer, for an unknown cause. So the zero of these shifts is unsure by about that much, and those from the blank were mostly more negative than the measured ones.", "threshold_shift_of_all_cells_V": {"mean": -0.349, "standard_error": 0.066, "cells": 128, "mean_from_the_stack_with_no_layer": -0.084}, "r2SCAN": {"vacuum_step_hafnia_less_silica_eV": -0.919, "slab_gap_eV": 2.517, "highest_filled_state_shares": {"O": 0.91, "Si": 0.0, "Hf": 0.08, "V": 0.0, "Gd": 0.01}, "lowest_empty_state_shares": {"O": 0.15, "Si": 0.0, "Hf": 0.01, "V": 0.79, "Gd": 0.04}, "threshold_shift_V": -0.476, "largest_force_left_eV_per_angstrom": 0.167, "dopants": {"Gd": {"effective_coordination_number": 5.69, "oxygen_bond_angstrom": 2.31, "share_of_its_oxygens_on_Si": 0.2, "share_of_its_oxygens_on_Hf": 0.63}, "V": {"effective_coordination_number": 4.15, "oxygen_bond_angstrom": 1.754, "share_of_its_oxygens_on_Si": 0.11, "share_of_its_oxygens_on_Hf": 0.22}}, "Si_O_Si_bridges": 45, "oxygens_on_one_Si": 6, "O_O_bonds": 0}, "structure_from_the_learned_potentials": {"cell_angstrom": [10.5, 10.5, 29.0], "elements": "O O Si O Si O O O O O Si Si O O O O O O O Si O O Si O O O O O Si O O O O Si O Si O Si O O Si O O O Si O O O Si O Si Si Si Si Si O O O O O O O O O Si Si Si Si O Si O Si O O O Hf O O O O O O O Hf Hf O O O O O Hf Hf O O O O O O Hf Hf O O Hf O Hf O O Hf Hf O Hf Hf O O Hf O Hf O O Hf O O O O O O Hf O Hf O O Hf O O O Hf O Hf Hf O O Hf Hf O O V V O O O Gd Gd O O Gd O O O Gd O Gd O O Gd O O", "tags": "1110110010000111110001001100101010111010100110110100000000110000011111112122121211122221112122111121111112211221122212222121222211221112112221121111111111111111111111", "positions_angstrom": [[2.155, 5.687, 14.22], [10.279, 4.681, 9.445], [1.88, 0.636, 9.303], [2.556, 7.418, 8.504], [10.139, 1.262, 11.289], [7.284, 2.076, 12.863], [2.048, 0.667, 7.677], [3.734, 3.728, 5.743], [1.53, 9.576, 9.618], [0.396, 8.59, 7.459], [4.088, 7.032, 8.154], [5.14, 9.681, 6.625], [4.251, 5.845, 7.066], [4.007, 2.892, 19.306], [3.239, 1.143, 10.015], [8.353, 4.362, 12.17], [0.383, 7.304, 9.919], [0.792, 5.788, 11.928], [7.866, 5.01, 7.354], [4.957, 4.532, 6.428], [5.914, 10.472, 7.826], [8.246, 10.483, 9.064], [1.022, 4.642, 8.317], [4.654, 8.32, 7.364], [6.47, 1.541, 10.288], [6.234, 8.974, 9.924], [7.579, 8.41, 7.655], [7.849, 2.363, 8.094], [8.575, 3.034, 13.014], [9.134, 9.117, 5.583], [9.9, 10.217, 11.587], [1.551, 3.405, 7.405], [7.322, 4.377, 9.695], [1.189, 8.236, 8.808], [6.548, 10.205, 12.194], [0.715, 5.717, 10.327], [9.695, 8.712, 14.154], [7.139, 3.821, 8.174], [3.344, 6.304, 11.902], [9.204, 5.132, 5.211], [2.034, 6.477, 12.85], [6.347, 9.361, 5.549], [3.873, 10.435, 5.952], [2.049, 5.166, 9.493], [5.58, 9.174, 11.395], [7.524, 7.031, 5.468], [5.905, 5.281, 11.553], [2.294, 1.01, 12.597], [2.306, 0.413, 6.093], [0.761, 1.498, 10.104], [7.704, 5.474, 5.806], [7.001, 9.549, 8.649], [0.225, 5.644, 5.599], [2.143, 3.384, 5.863], [7.676, 8.526, 6.03], [5.615, 3.677, 7.645], [6.231, 4.824, 5.399], [2.024, 1.841, 5.36], [4.732, 6.651, 9.606], [8.924, 2.041, 10.532], [0.423, 7.21, 5.143], [0.58, 5.734, 7.193], [1.295, 9.807, 5.428], [1.266, 4.502, 5.034], [0.193, 8.676, 5.868], [4.834, 6.443, 11.24], [7.501, 5.249, 11.08], [7.879, 1.508, 9.468], [8.279, 6.666, 11.125], [6.294, 1.3, 11.895], [4.755, 1.681, 12.204], [3.513, 0.796, 11.594], [9.222, 6.682, 22.131], [5.182, 8.284, 15.193], [7.473, 9.435, 23.904], [5.725, 8.146, 23.525], [7.046, 8.12, 19.7], [2.227, 4.162, 21.941], [4.357, 8.039, 20.099], [3.977, 1.752, 23.963], [9.153, 10.479, 18.15], [8.014, 0.567, 16.017], [0.962, 2.935, 19.33], [9.229, 2.903, 23.529], [0.474, 0.318, 22.43], [5.731, 4.154, 21.944], [0.478, 1.752, 23.958], [3.997, 0.238, 20.367], [2.475, 9.45, 18.43], [9.005, 5.056, 18.488], [9.223, 8.147, 23.523], [2.318, 8.312, 20.007], [3.97, 9.436, 23.899], [7.474, 6.994, 23.951], [7.573, 7.091, 16.256], [0.326, 7.949, 20.139], [6.274, 2.617, 17.082], [0.715, 8.301, 16.155], [7.474, 5.563, 22.425], [7.52, 1.167, 18.006], [9.023, 2.664, 17.43], [7.602, 2.703, 19.614], [9.326, 9.342, 19.783], [7.105, 5.374, 20.39], [5.713, 9.662, 19.867], [3.972, 6.996, 23.951], [3.974, 4.192, 23.896], [1.823, 4.593, 15.824], [2.408, 4.548, 19.577], [0.47, 9.437, 23.895], [3.973, 5.565, 22.425], [9.539, 1.859, 15.674], [7.494, 0.147, 20.236], [7.479, 1.75, 23.966], [3.975, 0.318, 22.437], [0.476, 4.193, 23.892], [5.729, 6.654, 19.475], [5.728, 9.405, 21.946], [2.225, 6.685, 22.127], [5.729, 2.9, 23.531], [2.227, 1.432, 22.142], [0.31, 0.29, 15.184], [5.724, 6.678, 22.134], [2.86, 4.398, 17.588], [2.222, 9.408, 21.941], [9.227, 4.157, 21.941], [2.228, 2.904, 23.527], [5.728, 1.429, 22.149], [4.29, 2.968, 17.103], [2.138, 6.526, 19.025], [9.225, 1.433, 22.145], [7.476, 0.315, 22.438], [3.334, 1.205, 17.065], [0.395, 5.182, 20.253], [0.448, 0.125, 20.299], [2.224, 8.148, 23.52], [3.459, 3.257, 15.33], [5.88, 3.713, 19.928], [0.474, 5.567, 22.419], [7.479, 4.191, 23.899], [9.219, 9.408, 21.944], [9.55, 3.613, 19.676], [0.013, 6.481, 18.568], [0.475, 6.997, 23.947], [2.614, 9.698, 14.993], [5.853, 7.031, 16.083], [0.936, 9.049, 14.737], [5.5, 7.709, 12.008], [5.87, 4.873, 18.289], [9.988, 2.189, 12.71], [9.723, 8.152, 12.008], [7.541, 4.498, 16.764], [4.191, 5.324, 20.334], [4.077, 9.761, 11.464], [2.275, 1.075, 19.251], [1.406, 7.969, 13.119], [0.527, 5.673, 16.829], [5.096, 7.477, 17.631], [2.297, 1.428, 14.715], [0.812, 2.922, 15.508], [3.993, 9.49, 16.789], [5.654, 5.401, 15.678], [5.844, 10.408, 17.983], [8.882, 8.978, 16.301], [8.614, 3.332, 14.641], [9.293, 7.972, 18.19]]}, "structure_after_r2SCAN": {"cell_angstrom": [10.5, 10.5, 29.0], "elements": "O O Si O Si O O O O O Si Si O O O O O O O Si O O Si O O O O O Si O O O O Si O Si O Si O O Si O O O Si O O O Si O Si Si Si Si Si O O O O O O O O O Si Si Si Si O Si O Si O O O Hf O O O O O O O Hf Hf O O O O O Hf Hf O O O O O O Hf Hf O O Hf O Hf O O Hf Hf O Hf Hf O O Hf O Hf O O Hf O O O O O O Hf O Hf O O Hf O O O Hf O Hf Hf O O Hf Hf O O V V O O O Gd Gd O O Gd O O O Gd O Gd O O Gd O O", "tags": "1110110010000111110001001100101010111010100110110100000000110000011111112122121211122221112122111121111112211221122212222121222211221112112221121111111111111111111111", "positions_angstrom": [[2.362, 5.478, 14.119], [10.287, 4.646, 9.44], [1.876, 0.628, 9.282], [2.556, 7.418, 8.504], [10.146, 1.172, 11.25], [7.247, 2.015, 12.881], [2.048, 0.667, 7.677], [3.734, 3.728, 5.743], [1.529, 9.572, 9.618], [0.396, 8.59, 7.459], [4.088, 7.032, 8.154], [5.14, 9.681, 6.625], [4.251, 5.845, 7.066], [4.368, 2.315, 19.007], [3.262, 1.133, 9.939], [8.393, 4.256, 12.182], [0.421, 7.26, 9.917], [0.84, 5.632, 11.913], [7.866, 5.01, 7.354], [4.957, 4.532, 6.428], [5.914, 10.472, 7.826], [8.242, 10.495, 9.048], [1.022, 4.642, 8.317], [4.654, 8.32, 7.364], [6.47, 1.503, 10.315], [6.313, 8.9, 9.921], [7.579, 8.41, 7.655], [7.849, 2.363, 8.094], [8.59, 2.905, 12.994], [9.134, 9.117, 5.583], [9.877, 10.13, 11.501], [1.551, 3.405, 7.405], [7.356, 4.31, 9.701], [1.189, 8.236, 8.808], [6.523, 10.125, 12.206], [0.737, 5.667, 10.322], [9.9, 8.419, 14.076], [7.139, 3.821, 8.174], [3.402, 6.115, 11.769], [9.204, 5.132, 5.211], [2.148, 6.274, 12.77], [6.347, 9.361, 5.549], [3.873, 10.435, 5.952], [2.07, 5.152, 9.467], [5.61, 9.078, 11.36], [7.524, 7.031, 5.468], [5.96, 5.198, 11.542], [2.244, 0.772, 12.421], [2.306, 0.413, 6.093], [0.752, 1.484, 10.073], [7.704, 5.474, 5.806], [7.001, 9.549, 8.649], [0.225, 5.644, 5.599], [2.143, 3.384, 5.863], [7.676, 8.526, 6.03], [5.615, 3.677, 7.645], [6.231, 4.824, 5.399], [2.024, 1.841, 5.36], [4.794, 6.613, 9.56], [8.928, 2.013, 10.551], [0.423, 7.21, 5.143], [0.58, 5.734, 7.193], [1.295, 9.807, 5.428], [1.266, 4.502, 5.034], [0.193, 8.676, 5.868], [4.89, 6.344, 11.181], [7.549, 5.154, 11.089], [7.872, 1.512, 9.474], [8.325, 6.56, 11.111], [6.271, 1.22, 11.911], [4.709, 1.534, 12.227], [3.514, 0.673, 11.48], [9.616, 5.977, 21.847], [5.528, 7.7, 14.924], [7.866, 8.729, 23.62], [6.119, 7.44, 23.24], [7.328, 7.424, 19.343], [2.62, 3.457, 21.657], [4.711, 7.398, 19.858], [4.37, 1.047, 23.679], [9.474, 9.923, 17.894], [8.42, 0.144, 15.717], [1.345, 2.35, 19.009], [9.622, 2.198, 23.245], [0.868, -0.387, 22.146], [6.124, 3.448, 21.66], [0.872, 1.047, 23.674], [4.41, -0.43, 20.087], [2.9, 8.881, 18.128], [9.382, 4.498, 18.301], [9.617, 7.441, 23.239], [2.715, 7.739, 19.714], [4.363, 8.731, 23.614], [7.867, 6.289, 23.667], [7.838, 6.433, 16.089], [0.73, 7.378, 19.893], [6.649, 2.066, 16.811], [0.984, 7.996, 16.032], [7.868, 4.858, 22.14], [7.883, 0.642, 17.669], [9.454, 2.134, 17.182], [7.98, 2.073, 19.316], [9.759, 8.798, 19.523], [7.419, 4.701, 20.092], [6.131, 8.994, 19.59], [4.365, 6.291, 23.666], [4.368, 3.486, 23.612], [2.156, 4.208, 15.618], [2.755, 3.962, 19.331], [0.864, 8.732, 23.611], [4.366, 4.86, 22.14], [9.868, 1.498, 15.341], [7.888, -0.56, 20.025], [7.872, 1.045, 23.681], [4.369, -0.387, 22.152], [0.87, 3.488, 23.608], [6.013, 5.986, 19.213], [6.122, 8.699, 21.662], [2.619, 5.979, 21.842], [6.122, 2.195, 23.247], [2.621, 0.727, 21.858], [0.687, -0.004, 14.953], [6.118, 5.973, 21.85], [3.176, 3.906, 17.359], [2.616, 8.703, 21.656], [9.62, 3.452, 21.657], [2.621, 2.199, 23.243], [6.121, 0.724, 21.865], [4.713, 2.638, 16.819], [2.496, 5.938, 18.811], [9.619, 0.728, 21.861], [7.87, -0.39, 22.153], [3.806, 0.787, 16.74], [0.777, 4.54, 20.003], [0.867, -0.489, 20.014], [2.617, 7.443, 23.236], [3.794, 2.937, 15.087], [6.242, 3.052, 19.666], [0.867, 4.862, 22.135], [7.873, 3.485, 23.615], [9.612, 8.702, 21.66], [9.942, 2.979, 19.363], [0.365, 5.921, 18.396], [0.868, 6.292, 23.662], [2.94, 9.295, 14.766], [6.107, 6.406, 15.847], [1.217, 8.773, 14.61], [5.501, 7.622, 11.976], [6.11, 4.223, 18.024], [9.975, 1.999, 12.725], [9.776, 8.052, 11.953], [7.947, 4.024, 16.565], [4.552, 4.66, 20.085], [4.114, 9.666, 11.29], [2.739, 0.528, 18.942], [1.588, 7.79, 12.973], [0.842, 5.242, 16.614], [5.343, 6.85, 17.37], [2.693, 1.085, 14.544], [1.118, 2.58, 15.243], [4.398, 9.012, 16.49], [5.875, 4.759, 15.481], [6.305, 9.786, 17.704], [9.084, 8.42, 16.141], [8.776, 3.11, 14.612], [9.638, 7.401, 18.01]]}, "run_times": ["melt and quench of 2 cells with the learned potential PET-MAD, 64 runs (166 atoms): 2,123 to 7,068 s each on 4 vCPUs (AMD EPYC, Intel Xeon).", "r²SCAN relaxation in VASP, 128 runs (166 atoms): 1,186 to 7,533 s each on 16 vCPUs (AMD EPYC, Intel Xeon).", "HSE06 single point in VASP, 4 runs (166 atoms): 1,596 to 2,105 s each on 16 vCPUs (AMD EPYC)."]}